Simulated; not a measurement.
{"formula": "V2O3(SeO4)2", "space_group": "C2/c", "property": "point defect", "of": {"defect": "Dy on V's site"}, "method": {"name": "HSE06 supercell at one k-point, with the atoms held where r²SCAN left them after a search in PBEsol, and corrected for its size, with the 4f electrons of Dy held in the core, as many as Dy³⁺ has", "program": "VASP 6.6.1, with our DFT code for the band gap and the permittivities, and pydefect 0.10.1 for the correction", "known_error": "This sort of defect wasn't checked systematically, but donors' levels deeper than 0.1 eV were 0.3 eV from measured ones on average, and anion vacancies' 0.5 eV; any level at which the 4f shell of Dy gains or loses an electron is missing, and so is any charge that needs one."}, "notes": ["Charges from +2 to −2 were calculated, in a supercell of 90 atoms whose images lie 9.8 Å apart. There, at one mean-value k-point, away from Γ, VASP relaxed 16 defect structures with PBEsol, and then, with r²SCAN, the best at each charge that the defect held. A relaxation stops, often at its first step in the second functional, once it is predicted to gain under 4 meV more in the first or 8 meV in the second, and that gain is counted. One that runs out of steps may have up to 50 meV left. The size correction (after Kumagai and Oba) uses a static permittivity of 7.6 to 17.9 by axis.", "This Dy has no valence electron left to give once the defect's charge is −2, so at +2 the further holes are on the host's atoms. Only the nearest neighbours are listed, so longer bonds may be left out.", "The remaining notes are on the crystal's structure and ground state.", "In our tests on thirteen oxides of pentavalent V, the gap in r²SCAN was from 13% narrower than the measured one to 30% wider, and more often wider."], "caution": "Some of these results are doubtful; see the notes after them.", "structure": {"cell": {"a": 15.398, "b": 5.567, "c": 9.815, "beta": 111.54}, "sites": [["V", "8f", 0.1214, 0.0863, 0.2933], ["Se", "8f", 0.1467, 0.3647, 0.5995], ["O", "4e", 0, 0.1123, 0.25], ["O", "8f", 0.0909, 0.4059, 0.1254], ["O", "8f", 0.0956, 0.1095, 0.6181], ["O", "8f", 0.1474, 0.3634, 0.4306], ["O", "8f", 0.1514, 0.1157, 0.9113], ["O", "8f", 0.2445, 0.151, 0.2805]], "relaxed_in": "r²SCAN", "starting_structure": "a calculated one from the Materials Project"}, "values": {"host_band_gap_eV": 3.74, "stable_charges": null, "transition_levels": [{"charges": "+2/+1", "above_valence_band_eV": 0.19, "below_conduction_band_eV": 3.55}, {"charges": "+1/-2", "above_valence_band_eV": null, "below_conduction_band_eV": null}]}, "ground_state": {"method": "r²SCAN", "program": "our DFT code", "energy_above_hull_meV_per_atom": 28, "magnetic_order": "none"}, "notes_on_the_results": {"notes": ["VASP then ran HSE06 on five of the defect's structures and on the perfect cell, with the atoms held. Those are the states that were stable in r²SCAN or might become so, and the hybrid hasn't tested any other charge. The valence-band top is the perfect cell's highest level, moved by r²SCAN's step from its k-point to the true top, and the gap of 3.7 eV is HSE06's by our DFT code.", "The study in r²SCAN has these doubts. The closed shell at a charge of 0 came out unstable beside a stable open one, from whose structure it wasn't started. So a lower form or spin of it may have been missed, and its energy and levels aren't settled. That charge may be the lowest in mid-gap, so the energy there isn't settled. The hybrid ran only on its structures, so a level beside a charge of 0 isn't settled here either.", "As the Fermi level rises through the gap, the defect's charge seems to go from +2 to +1, then −2. (+2/+1) lies 0.19 eV above the valence-band top and 3.55 eV below the conduction-band bottom. (+1/−2) isn't settled, and came out 2.59 eV above the valence-band top and 1.15 eV below the conduction-band bottom. It takes more than one electron at once (negative U), and there the charge 0 lies 0.33 eV higher and −1 lies 0.76 eV higher.", "Counting from the valence-band top, the study from r²SCAN's energies, in the same gap, has (+2/+1) at 0.35 eV; (+1/−2) at 2.47 eV. Not all of that study's levels are settled.", "At a charge of −2, it has 5 O at 2.11 to 2.26 Å, where V had 5 O at 1.56 to 1.99 Å, and lies 0.5 Å off the site, and one O atom has moved 1.0 Å away from the defect's site. At a charge of +1, with one unpaired electron and 88% of the atoms' spin on two O, it has 6 O at 2.10 to 2.35 Å, where V had 6 O at 1.56 to 2.35 Å, and lies 0.6 Å off the site, and one O atom has moved 1.5 Å off its site, and two O have formed a bond of 1.34 Å. At a charge of +2, it has 6 O at 2.09 to 2.49 Å, where V had 6 O at 1.56 to 2.35 Å, and lies 1.0 Å off the site, and one O atom has moved 1.8 Å off its site, and two O have formed a bond of 1.39 Å.", "At a charge of −2, HSE06 leaves a force of 1.6 eV/Å, net of any in the perfect cell, on an atom, so that state might gain up to some tenths of an eV by relaxing.", "The 4f electrons of Dy are held in the core, so any band edge, level or trapping that they would bring is left out. That near the valence-band top, and at so high a charge, (+2/+1) may not lie in the gap at all, given the error of the correction for the cell's size.", "In the study in r²SCAN, the last hole at a charge of +2 is bound hardly more deeply, if at all, than one that traps itself in the perfect crystal, which gains 0.67 eV with its self-interaction avoided. So it may belong or pass to the host, and that charge may not be stable. In such a compound of V, HSE06's gap may be too wide as well as too narrow, and the levels' depths err with it."]}, "run_times": {"this_property": ["Our DFT code, r²SCAN single point (30 atoms, 30 k-points): 16 s on 4 vCPUs (Intel Xeon Platinum 8488C).", "Our DFT code, HSE06 single point with band energies (30 atoms, 30 k-points, bands at 2 k-points): 4.3 min on 16 vCPUs (AMD EPYC).", "Our DFT code, r²SCAN single point with band energies (30 atoms, 60 k-points, bands at 4 k-points): 10 s on 16 vCPUs (AMD EPYC).", "Our DFT code, r²SCAN DFPT Γ-point phonons, permittivity and Born charges with their ground state (30 atoms, 36 k-points, further k-points of its own for the field's response): 6 s on one H100 GPU.", "pydefect, finite-size charge corrections, 21 runs: 2 to 4 s each on 4 vCPUs, summing to 68 s.", "Its runs, timed or not, include those on the perfect crystal, and the semilocal search for the defect's structures."]}}